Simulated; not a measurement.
{"formula": "Hf6C5", "space_group": "C2/m", "property": "relaxed structure and formation energy", "method": {"name": "r²SCAN", "program": "dft", "known_error": "On alloys and other crystals with few anions or none in our tests, it missed measured formation enthalpies by 0.05 eV per atom and volumes by 1.5% on average. Its competing phases and elements may have used any of our builds. Put on one zero, their energies agreed within 0.13 meV per atom in nine of ten, but about one magnetic run in fifty ended in another state."}, "notes": ["A learned potential took the relaxation's first steps, and DFT finished it. No distortion of lower symmetry was looked for, except any that an order of spins or orbitals brings, so the crystal may be unstable against one.", "The values with spin–orbit coupling rest on a further run, with no atom moved. All the others leave it out.", "The hull is built from a list of measured and predicted phases of these elements, in the same method. Most of those were relaxed by a learned potential and then loosely by DFT, which in a few left the potential's cell as it was.", "In our tests the cohesive energies of 22 transition metals missed by 0.4 eV per atom on average, and a compound carries its elements' errors in proportion.", "The states at the Fermi level are averaged over about 0.1 eV.", "A label such as Hf1 counts that element's sites, in the structure's order.", "The formation energy is relative to hcp Hf and graphite.", "Our list of phases has no other structure of this formula, so none was compared."], "structure": {"cell": {"a": 5.69, "b": 9.835, "c": 5.692, "beta": 109.53}, "sites": [["Hf", "4i", 0.2396, 0, 0.7618], ["Hf", "8j", 0.2408, 0.1738, 0.2462], ["C", "2a", 0, 0, 0], ["C", "4g", 0, 0.3321, 0], ["C", "4h", 0, 0.1668, 0.5]], "relaxed_in": "r²SCAN", "before_relaxation": {"source": "a calculated one, made by putting other elements into a structure from the Materials Project or the Crystallography Open Database and relaxing it with the learned potential PET-OMat", "space_group": "C2/m", "cell": {"a": 5.705, "b": 9.856, "c": 5.697, "beta": 109.68}, "sites": [["Hf", "4i", 0.2383, 0, 0.7625], ["Hf", "8j", 0.2409, 0.1744, 0.2462], ["C", "2a", 0, 0, 0], ["C", "4g", 0, 0.3326, 0], ["C", "4h", 0, 0.1666, 0.5]]}}, "values": {"formation_energy_eV_per_atom": -1.04, "energy_above_hull_meV_per_atom": 0, "cohesive_energy_eV_per_atom": 7.97, "band_gap_eV": 0.0, "states_at_fermi_level_per_eV_per_atom": 0.21, "unenhanced_sommerfeld_coefficient_mJ_per_K2_per_mol_of_atoms": 0.49, "density_g_per_cm3": 12.51, "volume_Å3_per_atom": 13.65, "magnetic_order": "none", "formation_energy_with_spin_orbit_eV_per_atom": -1.041, "band_gap_with_spin_orbit_eV": 0.0, "states_at_fermi_level_with_spin_orbit_per_eV_per_atom": 0.21, "dimensions_of_bonding": 3, "is_polar": false, "nearest_neighbours_Å": {"Hf–C": 2.22}, "neighbours": {"Hf1": "5 C (1 at 2.22 and 4 at 2.33 Å) and 12 Hf at 3.21 to 3.43 Å", "Hf2": "5 C at 2.23 to 2.35 Å and 12 Hf at 3.20 to 3.43 Å", "C1": "6 Hf (2 at 2.22 and 4 at 2.34 Å)", "C2": "6 Hf (2 at 2.23, 2 at 2.33 and 2 at 2.35 Å)", "C3": "6 Hf (4 at 2.30 and 2 at 2.33 Å)"}, "lowest_mixture_of_other_formulas": [{"formula": "Hf10C9", "space_group": "C2/c", "share_of_atoms": 0.74, "formation_energy_eV_per_atom": -1.059, "structure_is_by_analogy": true}, {"formula": "Hf3C2", "space_group": "Fddd", "share_of_atoms": 0.26, "formation_energy_eV_per_atom": -0.929, "structure_is_from": "Alexandria"}], "energy_above_that_mixture_meV_per_atom": -14}, "notes_on_the_results": {"notes": ["Through its 5 C, each Hf shares edges with 8 Hf, and corners with 9 Hf (Hf–C–Hf 94 to 180°).", "The relaxed crystal is itself among the listed phases, one from Alexandria.", "No lower state came from starting with parallel spins."]}, "run_times": {"relaxation_and_ground_state": ["The learned potential PET-MAD, first guess at the structure, which DFT may not use (11 atoms): 9 s on 4 vCPUs (AMD EPYC).", "r²SCAN single point, 2 runs (11 atoms): 13 s (4×4×4 k-mesh, spin-polarised) and 13 s (6×6×6 k-mesh, light settings) on 4 vCPUs (AMD EPYC).", "r²SCAN single point, 3 runs (11 atoms): from 8 s (6×6×6 k-mesh, spin-polarised, light settings) to 10 s (576 k-points) on 16 vCPUs (AMD EPYC), summing to 27 s.", "r²SCAN relaxation (11 atoms, 294 k-points, 5 steps): 12 s on 16 vCPUs (AMD EPYC).", "r²SCAN single point with band energies (11 atoms, 288 k-points, bands at 454 k-points): 19 s on 16 vCPUs (AMD EPYC).", "r²SCAN single point with density of states (11 atoms, 5×5×5 k-mesh, 10×10×10 k-mesh for the density of states): 11 s on 16 vCPUs (AMD EPYC).", "r²SCAN+SOC single point with density of states (11 atoms, 5×5×5 k-mesh, 10×10×10 k-mesh for the density of states): 43 s on 16 vCPUs (AMD EPYC).", "Together these used 32 vCPU-minutes."]}}